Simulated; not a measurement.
{"formula": "Ba2TiPoO6", "space_group": "Fm-3m", "property": "relaxed structure and formation energy", "method": {"name": "r²SCAN", "program": "our DFT code", "known_error": "On oxides and halides in our tests, it missed measured formation enthalpies by 0.07 eV per atom and volumes by 1% on average."}, "notes": ["A learned potential took the relaxation's first steps, and DFT finished it. No distortion of lower symmetry was looked for, except any that an order of spins or orbitals brings, so the crystal may be unstable against one.", "The values with spin–orbit coupling rest on a further run, with no atom moved. All the others leave it out. In our tests on six compounds, our DFT code and VASP differed by 0.01 eV per atom on average in the coupling's effect on the formation energy.", "The hull is built from a list of measured and predicted phases of these elements, in the same method. Most of those were relaxed by a learned potential and then loosely by DFT, which in a few left the potential's cell as it was.", "In our tests the cohesive energies of 22 transition metals missed by 0.4 eV per atom on average, and a compound carries its elements' errors in proportion.", "Without spin–orbit coupling, which lowers free atoms of Tl, Pb, Bi and Po, the cohesive energy is too high.", "The density takes Po's mass number as 209.", "Our list of phases has no other structure of this formula, so none was compared.", "Nearly all the compounds of Po from which the hull is built are copies of like elements' compounds, so a missing competing phase is likelier than usual.", "Polonium has no stable isotope, so this crystal is radioactive.", "Without spin–orbit coupling, the gap in r²SCAN of a compound of Pb, Bi or Po can be far wider than the real one, as it is in PbTe and Bi₂Te₃.", "With spin–orbit coupling a gap in r²SCAN is usually too narrow, so it needn't be nearer the real one than the gap without."], "structure": {"cell": {"a": 8.392}, "sites": [["Ba", "8c", 0.25, 0.25, 0.25], ["Ti", "4a", 0, 0, 0], ["Po", "4b", 0.5, 0.5, 0.5], ["O", "24e", 0.2352, 0, 0]], "relaxed_in": "r²SCAN", "before_relaxation": {"source": "a guess, made by putting other elements into another crystal's structure, with its cell estimated from like compounds, by learned potentials and a fit to DFT's volumes", "space_group": "Fm-3m", "cell": {"a": 8.397}, "sites": [["Ba", "8c", 0.25, 0.25, 0.25], ["Ti", "4a", 0, 0, 0], ["Po", "4b", 0.5, 0.5, 0.5], ["O", "24e", 0.2339, 0, 0]]}}, "values": {"formation_energy_eV_per_atom": -2.662, "energy_above_hull_meV_per_atom": 18, "cohesive_energy_eV_per_atom": 5.46, "band_gap_eV": 2.47, "gap_is_direct": true, "least_direct_gap_eV": 2.47, "density_g_per_cm3": 7.05, "volume_Å3_per_atom": 14.78, "magnetic_order": "none", "formation_energy_with_spin_orbit_eV_per_atom": -2.59, "band_gap_with_spin_orbit_eV": 1.9, "least_direct_gap_with_spin_orbit_eV": 1.9, "dimensions_of_bonding": 3, "is_polar": false, "nearest_neighbours_Å": {"Ti–O": 1.97, "Po–O": 2.22, "Ba–O": 2.97}, "neighbours": {"Ba": "12 O at 2.97 Å [BaO₁₂ cuboctahedron]", "Ti": "6 O at 1.97 Å [TiO₆ octahedron]", "Po": "6 O at 2.22 Å [PoO₆ octahedron]", "O": "1 Ti at 1.97 Å, 1 Po at 2.22 Å (Ti–O–Po 180°) and 4 Ba at 2.97 Å"}, "shortest_distances_of_other_pairs_Å": {"Ba–Ti": 3.63, "Ba–Po": 3.63}, "lowest_mixture_of_other_formulas": [{"formula": "BaPoO3", "space_group": "I4/mcm", "share_of_atoms": 0.5, "formation_energy_eV_per_atom": -1.952, "structure_is_by_analogy": true}, {"formula": "BaTiO3", "space_group": "R3m", "share_of_atoms": 0.5, "formation_energy_eV_per_atom": -3.408, "structure_is_from": "the Materials Project"}], "energy_above_that_mixture_meV_per_atom": 18}, "notes_on_the_results": {"notes": ["Through its 12 O, Ba shares faces with 6 Ba, 4 Ti and 4 Po, and corners with 12 Ba. Through its 6 O, Ti shares faces with 8 Ba, and corners with 6 Po. Through its 6 O, Po shares faces with 8 Ba, and corners with 6 Ti.", "The formation energy is relative to bcc Ba, ω-Ti (lower in r²SCAN than its usual form), simple cubic Po and O₂ molecules.", "The relaxed crystal is itself among the listed phases, one built by analogy with a form of Ba₂UTiO₆.", "No moments survive from a start with parallel spins.", "The band gap is direct, at L."]}, "run_times": {"relaxation_and_ground_state": ["The learned potential PET-MAD, first guess at the structure, which DFT may not use (10 atoms): 15 s on 4 vCPUs (Intel Xeon).", "Our DFT code, r²SCAN single point, 3 runs (10 atoms): from 8 s (4×4×4 k-mesh) to 20 s (4×4×4 k-mesh, spin-polarised) on 4 vCPUs (Intel Xeon), summing to 39 s.", "Our DFT code, r²SCAN relaxation (10 atoms, 4×4×4 k-mesh, 5 steps): 19 s on 4 vCPUs (Intel Xeon).", "Our DFT code, r²SCAN single point with band energies, 3 runs (10 atoms, 4×4×4 k-mesh): from 8 s (bands at 7 k-points) to 13 s (bands at 33 k-points) on 4 vCPUs (Intel Xeon), summing to 31 s.", "Our DFT code, r²SCAN+SOC single point with band energies (10 atoms, 4×4×4 k-mesh, bands at 6 k-points): 54 s on 4 vCPUs (Intel Xeon).", "Our DFT code, r²SCAN+SOC single point with band energies (10 atoms, 4×4×4 k-mesh, with a search for the band edges over many further k-points): 25 s on 16 vCPUs (Intel Xeon).", "Together these used 17 vCPU-minutes."]}}